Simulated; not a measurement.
{"material": "MgAg2Zn", "space_group": "Fm-3m (225)", "method": "Plane-wave PAW DFT in our DFT code, on a perfect, fully ordered crystal, which may really be disordered, or stable only at another pressure or temperature. The main method, r²SCAN, relaxed it at 0 K within its space group, and searched its primitive cell for a lower electronic or magnetic state. Its Fermi surface is in r²SCAN, PBEsol, LAK (the meta-GGA of Lebeda, Aschebrock and Kümmel), HSE06 and r²SCAN with spin–orbit coupling, all from that structure and any moments, with no further search. Spin–orbit coupling is left out unless it's named. The interpolated bands were cut into sheets at a row of energies, for a thermal mean at 295 K, and Chambers's formula was summed over the electrons' semiclassical orbits on them, without magnetic breakdown. Except in any section on phonons, the scattering isn't calculated. Every state is assumed to have either the same mean free path λ or the same relaxation time, whose size then cancels from the weak-field Hall coefficient.", "definitions": "The Hall tensor R is that of E = (R B) × J, and is negative for electrons. Its mean is a third of its trace. The Hall density is 1/|eR|, from that mean, and counts the carriers only for a single round pocket. ρλ is the resistivity times an equal path, and its mean is that of the mean conductivity. The Hall mobility is the size of the mean R over the mean resistivity, so in an anisotropic metal it mixes directions. It's left out where the anisotropy is extreme, or puts it above the mobility for every choice of axes. The ballistic conductance is per area of the named plane. x lies along a, y in the plane of a and b, and z at right angles to both.", "tests": "Our tests, as shares of a Hall tensor's largest component (or of 0.5e-10 m³/C, if that is more), for assumed scattering: in the main method, finer meshes and sheets moved about 4,000 metals' tensors at 0 K by a median 0.3%, about one in 100 by over 10%, and the worst by 56%. Our own sum over the triangles stands in for the orbits where the usual sheets failed, where ρλ differs over tenfold between directions, or where the tensors at 0 and 295 K lie very far apart. In PBEsol, VASP with BoltzTraP2 repeated 131 cells of up to 8 atoms within a median 2.5% for equal paths and 5% for equal times, though a tenth were over about 20% off, and the worst 73%. The finer settings moved the mean transverse magnetoresistance at 100 T nm by a median 0.3% of itself and up to 20%, where it's over 0.001%. HSE06's k-mesh is twice as coarse as the others', and neither it nor the phonons' meshes were tested.", "lab_check": "Our Hall coefficients missed their lab check, which was fixed beforehand for equal paths. In 15 nonmagnetic compounds at room temperature, two of them silicides and none an aluminide, the main method's differed from the measured ones by a median 59%, with one sign wrong, and 5 of 14 elements' signs were wrong too. For equal times the compounds' differed by 57%, with no sign wrong. With the phonons' own scattering they differed by 39%, with no sign wrong, in the 14 that gave a value. Most of the measurements are of films or were read off figures, and three doubtful ones were left out. Other studies of three of our worst misses, which we looked for only afterwards, differ from those used by up to tenfold and lie nearer to ours, so these figures may overstate our errors up to twofold.", "series": ["Crystals in Fm-3m with 2 Ag, 1 Mg and 1 X in the primitive cell: Hall coefficients"], "doubts": ["Some of these results are doubtful; see the notes after them."], "with_the_phonons'_scattering": {"method": "The linearised Boltzmann equation was solved at 295 K, at each functional's own 0 K lattice and without spin–orbit coupling, with harmonic phonons and their couplings from density-functional perturbation theory. It leaves out thermal expansion, anharmonicity, defects and all other scattering. The mean free path is ρλ over the resistivity, averaged over three axes.", "by_method": {"r²SCAN": {"Hall_coefficient_1e-10_m3_C": 0.281, "resistivity_uohm_cm": 4.72, "mean_free_path_nm": 18.7, "Hall_mobility_cm2_V_s": 5.9, "cell_lengths_A": [6.422, 6.422, 6.422]}, "PBEsol": {"Hall_coefficient_1e-10_m3_C": 0.283, "resistivity_uohm_cm": 4.7, "mean_free_path_nm": 18.5, "Hall_mobility_cm2_V_s": 6.0, "cell_lengths_A": [6.378, 6.378, 6.378]}, "RPBE": {"Hall_coefficient_1e-10_m3_C": 0.219, "resistivity_uohm_cm": 5.68, "mean_free_path_nm": 16.1, "Hall_mobility_cm2_V_s": 3.9, "cell_lengths_A": [6.589, 6.589, 6.589]}}, "the_resistivity's_lab_check": "This method missed its lab check. At room temperature the main method differed from the measured phonon-limited resistivities of 10 compounds by a factor of 1.6 on average (7 too low). Studies of one compound can differ by 70%. It differed from 16 less certain values, most of which include defects' resistance, by a factor of 1.9 on average (15 too low)."}, "Hall_coefficient_at_295_K_for_assumed_scattering_1e-10_m3_C": {"r²SCAN": {"equal_mean_free_paths": 0.557, "equal_relaxation_times": 0.206}, "PBEsol": {"equal_mean_free_paths": 0.538, "equal_relaxation_times": 0.192}, "LAK": {"equal_mean_free_paths": 0.575, "equal_relaxation_times": 0.187}, "HSE06": {"equal_mean_free_paths": 0.556, "equal_relaxation_times": 0.162}, "r²SCAN with spin–orbit coupling": {"equal_mean_free_paths": 0.544, "equal_relaxation_times": 0.19}}, "its_mean_for_equal_paths": {"sign": "All 5 methods with a value have it positive, though they share that assumption.", "range_across_methods_1e-10_m3_C": 0.037, "as_percent_of_their_mean_size": 6.7}, "from_that_mean": {"r²SCAN": {"sign": "as of holes", "Hall_density_1e22_per_cm3": 11.2, "Hall_density_per_atom": 1.85, "Hall_mobility_for_each_nm_of_path_cm2_V_s": 0.632}, "PBEsol": {"sign": "as of holes", "Hall_density_1e22_per_cm3": 11.6, "Hall_density_per_atom": 1.92, "Hall_mobility_for_each_nm_of_path_cm2_V_s": 0.613}, "LAK": {"sign": "as of holes", "Hall_density_1e22_per_cm3": 10.9, "Hall_density_per_atom": 1.8, "Hall_mobility_for_each_nm_of_path_cm2_V_s": 0.654}, "HSE06": {"sign": "as of holes", "Hall_density_1e22_per_cm3": 11.2, "Hall_density_per_atom": 1.86, "Hall_mobility_for_each_nm_of_path_cm2_V_s": 0.634}, "r²SCAN with spin–orbit coupling": {"sign": "as of holes", "Hall_density_1e22_per_cm3": 11.5, "Hall_density_per_atom": 1.9, "Hall_mobility_for_each_nm_of_path_cm2_V_s": 0.615}}, "by_band_in_r²SCAN_for_equal_paths": {"about": "The bands near the Fermi level, upwards in energy, but for those with next to no part. Two that a screw axis sticks together on a face of the zone count as one.", "bands": [{"percent_of_the_conductivity": 13.6, "part_of_the_mean_Hall_coefficient_1e-10_m3_C": 0.454}, {"percent_of_the_conductivity": 43.9, "part_of_the_mean_Hall_coefficient_1e-10_m3_C": 0.388}, {"percent_of_the_conductivity": 42.4, "part_of_the_mean_Hall_coefficient_1e-10_m3_C": -0.284}]}, "magnetoresistance": {"about": "The rise of the resistivity in a field, in % and to no finer than 0.001, for equal paths. It depends only on the field times the path. A mean is over fields and currents along x, y and z. These values have no lab check.", "transverse_mean": {"r²SCAN": {"100 T nm": 0.79, "1000 T nm": 22.0}, "PBEsol": {"100 T nm": 0.81, "1000 T nm": 22.0}, "LAK": {"100 T nm": 0.85, "1000 T nm": 22.0}, "HSE06": {"100 T nm": 0.83, "1000 T nm": 22.0}, "r²SCAN with spin–orbit coupling": {"100 T nm": 0.68, "1000 T nm": 21.0}}, "longitudinal_mean": {"r²SCAN": {"100 T nm": 0.27, "1000 T nm": 9.6}, "PBEsol": {"100 T nm": 0.28, "1000 T nm": 9.9}, "LAK": {"100 T nm": 0.26, "1000 T nm": 9.4}, "HSE06": {"100 T nm": 0.27, "1000 T nm": 9.7}, "r²SCAN with spin–orbit coupling": {"100 T nm": 0.27, "1000 T nm": 9.8}}}, "Fermi_surface": {"r²SCAN": {"rho_lambda_1e-16_ohm_m2": 8.81, "mean_speed_1e5_m_s": 14.4, "ballistic_conductance_1e15_S_m2": {"(001)": 0.851, "(110)": 0.835, "(111)": 0.873}}, "PBEsol": {"rho_lambda_1e-16_ohm_m2": 8.77, "mean_speed_1e5_m_s": 13.7, "ballistic_conductance_1e15_S_m2": {"(001)": 0.856, "(110)": 0.838, "(111)": 0.876}}, "LAK": {"rho_lambda_1e-16_ohm_m2": 8.79, "mean_speed_1e5_m_s": 14.5, "ballistic_conductance_1e15_S_m2": {"(001)": 0.851, "(110)": 0.836, "(111)": 0.877}}, "HSE06": {"rho_lambda_1e-16_ohm_m2": 8.77, "mean_speed_1e5_m_s": 15.8, "ballistic_conductance_1e15_S_m2": {"(001)": 0.853, "(110)": 0.838, "(111)": 0.879}}, "r²SCAN with spin–orbit coupling": {"rho_lambda_1e-16_ohm_m2": 8.84, "mean_speed_1e5_m_s": 14.3, "ballistic_conductance_1e15_S_m2": {"(001)": 0.846, "(110)": 0.832, "(111)": 0.87}}}, "at_0_K": {"Hall_coefficient_1e-10_m3_C": {"r²SCAN": {"equal_mean_free_paths": 0.557, "equal_relaxation_times": 0.205}}, "largest_change_of_a_component_with_finer_meshes_and_sheets_in_r²SCAN": {"equal_mean_free_paths": {"1e-10_m3_C": 0.001, "percent_of_the_largest_component": 0.1}, "equal_relaxation_times": {"1e-10_m3_C": 0.001, "percent_of_the_largest_component": 0.4}}}, "copper_calculated_likewise": {"Hall_coefficient_at_295_K_1e-10_m3_C": {"with_the_phonons'_scattering": {"r²SCAN": -0.399, "PBEsol": -0.389, "RPBE": -0.477}, "equal_mean_free_paths": {"r²SCAN": -0.357, "PBEsol": -0.358, "LAK": -0.35, "HSE06": -0.375}, "equal_relaxation_times": {"r²SCAN": -0.452, "PBEsol": -0.453, "LAK": -0.444, "HSE06": -0.472}}, "transverse_magnetoresistance_at_100_T_nm_percent": {"r²SCAN": 0.027, "PBEsol": 0.027, "LAK": 0.027, "HSE06": 0.028}}, "structure_in_r²SCAN": {"conventional_cell": {"lengths_A": [6.4217, 6.4217, 6.4217], "angles_deg": [90.0, 90.0, 90.0]}, "primitive_vectors_A": [[0.0, 3.2109, 3.2109], [3.2109, 0.0, 3.2109], [3.2109, 3.2109, 0.0]], "fractional_sites": [["Mg", 0.0, 0.0, 0.0], ["Ag", 0.25, 0.25, 0.25], ["Ag", 0.75, 0.75, 0.75], ["Zn", 0.5, 0.5, 0.5]]}, "notes_on_the_results": {"doubts": ["In HSE06 the program warned of a possible lower state, with a gap or unpaired spins, though true metals can get that warning too. None was searched for."]}, "run_times": ["r²SCAN relaxation of the crystal, with a search for lower electronic states, in our DFT code (4 atoms): 37 s on 32 vCPUs (Intel Xeon).", "r²SCAN Fermi sheets at 295 K, with their orbits in a magnetic field, in our DFT code (4 atoms): 638 s on 16 vCPUs (AMD EPYC 9755).", "r²SCAN Fermi sheets at 0 K, with their orbits in a magnetic field, in our DFT code, 2 runs (4 atoms): 31 to 92 s each on 16 vCPUs (Intel Xeon).", "PBEsol Fermi sheets at 295 K, with their orbits in a magnetic field, in our DFT code (4 atoms): 60 s on 16 vCPUs (AMD EPYC).", "LAK Fermi sheets at 295 K, with their orbits in a magnetic field, in our DFT code (4 atoms): 164 s on 16 vCPUs (Intel Xeon).", "HSE06 Fermi sheets at 295 K, with their orbits in a magnetic field, in our DFT code (4 atoms): 384 s on 16 vCPUs (AMD EPYC 9755).", "r²SCAN with spin–orbit coupling Fermi sheets at 295 K, with their orbits in a magnetic field, in our DFT code (4 atoms): 156 s on 16 vCPUs (AMD EPYC 9755).", "r²SCAN phonons and their Hall coefficient, in our DFT code (4 atoms): 759 s on 32 vCPUs (AMD EPYC 9755).", "PBEsol relaxation of the crystal, with a search for lower electronic states, in our DFT code (4 atoms): 15 s on 32 vCPUs (AMD EPYC).", "PBEsol phonons and their Hall coefficient, in our DFT code (4 atoms): 402 s on 32 vCPUs (Intel Xeon).", "RPBE relaxation of the crystal, with a search for lower electronic states, in our DFT code (4 atoms): 14 s on 32 vCPUs (AMD EPYC).", "RPBE phonons and their Hall coefficient, in our DFT code (4 atoms): 446 s on 32 vCPUs (AMD EPYC)."]}